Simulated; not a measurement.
{"formula": "IrPd5", "space_group": "P-6m2", "property": "plasma frequency and Fermi velocity", "method": {"name": "r²SCAN", "program": "The DFT code and BoltzTraP2 26.3.1", "known_error": "In our tests on 28 metals, its plasma frequencies missed the measured ones by 13% in the median and were mostly too high, most of all in the magnets Fe and FeSn, at 1.7 and 2.6 times the measured."}, "notes": ["BoltzTraP2 interpolated the bands from 3264 irreducible k-points. The sums over the Fermi surface are at 300 K, without spin–orbit coupling. The plasma frequency is Drude's, unscreened. All electrons are taken to have one mean free path λ, which isn't calculated. Correlations that make electrons heavier are left out.", "These are the figures of the magnetic order that is given, and can change much with that order.", "The remaining notes are on the crystal's structure and ground state.", "The magnetic orders were compared without spin–orbit coupling, which is strong on Ir, and can change which is lowest.", "r²SCAN can give a metal moments that are too large, or that the real one lacks, and can choose the wrong order."], "values": {"plasma_frequency_eV": 5.83, "rms_fermi_velocity_1e5_m_per_s": 3.96, "resistivity_times_mean_free_path_1e-16_ohm_m2": 6.82, "lowest_plasma_frequency_eV": 4.57, "highest_plasma_frequency_eV": 6.36, "resistivity_times_mean_free_path_along_best_axis_1e-16_ohm_m2": 5.58, "resistivity_times_mean_free_path_along_worst_axis_1e-16_ohm_m2": 12.3, "spin_polarisation_of_current_percent": 0}, "structure": {"cell": {"a": 2.742, "c": 13.701}, "sites": [["Ir", "1a", 0, 0, 0], ["Pd", "1d", "1/3", "2/3", 0.5], ["Pd", "2g", 0, 0, 0.3322], ["Pd", "2h", "1/3", "2/3", 0.1633]], "relaxed_in": "r²SCAN", "starting_structure": "a calculated one from the Alexandria database"}, "ground_state": {"method": "r²SCAN", "program": "dft", "energy_above_hull_meV_per_atom": 83, "magnetic_order": "ferromagnetic"}, "notes_on_the_results": {"notes": ["The plasma frequency is 6.36 eV in the ab plane and 4.57 along c, with a root mean square of 5.83.", "The resistivity times λ is 5.58 × 10⁻¹⁶ Ω m² in the ab plane and 12.3 along c, with a harmonic mean of 6.82.", "The mean plasma frequency is 4.11 eV for the majority spin and 4.13 eV for the minority spin, which add in squares. In these sums the two spins have 0.28 and 0.96 states per eV and atom, with root-mean-square velocities of 5.91 and 3.18 × 10⁵ m/s. With one relaxation time, the current's spin polarisation is 0%."]}, "run_times": {"this_property": ["r²SCAN single point with band energies (6 atoms, 1,296 k-points, bands at 99 k-points, spin-polarised): 91 s on 4 vCPUs (Intel Xeon).", "r²SCAN single point with band energies, 15 runs (6 atoms, 1,296 k-points, spin-polarised): from 29 s (bands at 320 k-points) to 64 s (bands at 416 k-points) on 16 vCPUs (Intel Xeon), summing to 10 min.", "BoltzTraP2, band interpolation and Boltzmann transport, 4 runs (6 atoms, 29 bands): from 32 s (99 irreducible k-points) to 51 s (1,248 irreducible k-points) on 4 vCPUs (Intel Xeon), summing to 2.6 min.", "BoltzTraP2, band interpolation and Boltzmann transport (6 atoms, 29 bands, 3,264 irreducible k-points): 2.1 min on 32 vCPUs (AMD EPYC).", "Together these used 4.2 vCPU-hours."]}}